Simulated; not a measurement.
{"formula": "BaMnCl6", "space_group": "C2/c", "property": "band gap", "method": {"name": "HSE06, without phonons or spin–orbit coupling", "program": "dft", "known_error": "In our tests on 44 magnetic insulators of 3d metals, HSE06 missed the measured gap, mostly an edge of absorption, by 0.7 eV on average, and was usually too wide."}, "notes": ["The least direct gap is taken within one spin.", "Coordinates of k are in the reciprocal axes of the conventional cell.", "The remaining notes are on the crystal's structure and ground state.", "r²SCAN+U+rVV10 can choose the wrong magnetic order, or give one to a crystal that really has none."], "caution": "The crystal's structure or ground state is in some doubt; see the notes after the results.", "values": {"band_gap_eV": 1.91, "gap_type": "indirect", "valence_top_at": "Γ", "conduction_bottom_at": "zone-boundary point k = (1, 0, 0)", "least_direct_gap_eV": 1.96, "least_direct_gap_at": "Γ", "sizes_of_the_largest_moments_within_atomic_spheres_μB": {"Mn": 3.16}}, "structure": {"cell": {"a": 9.534, "b": 8.652, "c": 10.222, "beta": 91.07}, "sites": [["Ba", "4e", 0, 0.5253, 0.25], ["Mn", "4c", 0.25, 0.25, 0], ["Cl", "8f", 0.0215, 0.1967, 0.9499], ["Cl", "8f", 0.2042, 0.2288, 0.2197], ["Cl", "8f", 0.2, 0.5095, 0.0031]], "relaxed_in": "r²SCAN+U+rVV10 (U = 1.7 eV on Mn)", "starting_structure": "a calculated one from the Alexandria database"}, "ground_state": {"method": "r²SCAN+U+rVV10", "program": "dft", "energy_above_hull_meV_per_atom": 0, "band_gap_eV": 1.06, "magnetic_order": "ferromagnetic", "kind_of_order_is_decided_in_this_method": false}, "notes_on_the_results": {"notes": ["Both edges belong to the majority spin.", "The remaining notes are on the crystal's structure and ground state.", "The magnetic order is undecided, since the lowest states are too close to rank with confidence.", "The gap depends on the order: in r²SCAN+U+rVV10 and on the same k-points, another state, with opposed spins and no net moment, has a gap that is 0.08 eV wider."]}, "run_times": {"this_property": ["HSE06 single point with band energies (16 atoms, 16 k-points, bands at 5 k-points, spin-polarised): 61 s on 16 vCPUs (Intel Xeon)."]}}